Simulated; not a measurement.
{"formula": "CoAl12", "space_group": "Im-3", "property": "relaxed structure and formation energy", "method": {"name": "r²SCAN", "program": "dft", "known_error": "On alloys and other crystals with few anions or none in our tests, it missed measured formation enthalpies by 0.05 eV per atom and volumes by 1.5% on average. Its competing phases and elements may have used one too. Put on one zero, their energies agreed within 0.13 meV per atom in nine of ten, but about one magnetic run in fifty ended in another state."}, "notes": ["A learned potential took the relaxation's first steps, and DFT finished it. No distortion of lower symmetry was looked for, except any that an order of spins or orbitals brings, so the crystal may be unstable against one.", "The hull is built from a list of measured and predicted phases of these elements, in the same method. Most of those were relaxed by a learned potential and then loosely by DFT, which in a few left the potential's cell as it was.", "In our tests the cohesive energies of 22 transition metals missed by 0.4 eV per atom on average, and a compound carries its elements' errors in proportion.", "The states at the Fermi level are averaged over about 0.1 eV.", "The formation energy is relative to ferromagnetic fcc Co (lower in r²SCAN than its usual form) and fcc Al.", "Our list of phases has no other structure of this formula, so none was compared.", "r²SCAN puts the magnetic metals Cr, Fe and Co too low in energy beside many of their compounds, so one that has been made can seem unstable, most of all where that element is among its competing phases. In our tests, the formation energies of CoSb, Co₂P, Zr₂Co, HfCo₂, FeGe, FeSi and Cr₃Si lay about 0.1 to 0.2 eV per atom above measured ones, but those of Pt's alloys with Cr or Fe (CrPt₃, FePt, FePt₃ and Fe₃Pt) lay about as far below."], "values": {"formation_energy_eV_per_atom": -0.052, "energy_above_hull_meV_per_atom": 67, "cohesive_energy_eV_per_atom": 3.73, "band_gap_eV": 0.0, "states_at_fermi_level_per_eV_per_atom": 0.4, "unenhanced_sommerfeld_coefficient_mJ_per_K2_per_mol_of_atoms": 0.94, "density_g_per_cm3": 3.12, "volume_Å3_per_atom": 15.69, "magnetic_order": "none", "dimensions_of_bonding": 3, "is_polar": false, "nearest_neighbours_Å": {"Co–Al": 2.66}, "neighbours": {"Co": "12 Al at 2.66 Å [icosahedron]", "Al": "1 Co at 2.66 Å and 10 Al at 2.73 to 2.89 Å"}, "lowest_mixture_of_other_formulas": [{"formula": "Al", "share_of_atoms": 0.577}, {"formula": "Co2Al9", "space_group": "P2_1/c", "share_of_atoms": 0.423, "formation_energy_eV_per_atom": -0.283, "structure_is_from": "the Materials Project"}], "energy_above_that_mixture_meV_per_atom": 67}, "structure": {"cell": {"a": 7.417}, "sites": [["Co", "2a", 0, 0, 0], ["Al", "24g", 0, 0.1873, 0.3053]], "relaxed_in": "r²SCAN", "before_relaxation": {"source": "a guess, made by putting other elements into another crystal's structure, and relaxing or resizing it with learned potentials", "space_group": "Im-3", "cell": {"a": 7.4}, "sites": [["Co", "2a", 0, 0, 0], ["Al", "24g", 0, 0.1872, 0.3062]]}}, "notes_on_the_results": {"notes": ["The relaxed crystal is itself among the listed phases, one built by analogy with a form of MnAl₁₂.", "Weak moments appear on a coarse mesh of k-points, but not on the finest."]}, "run_times": {"relaxation_and_ground_state": ["The learned potential PET-OMat, first guess at the structure, which DFT may not use (13 atoms): 10 s on 4 vCPUs (AMD EPYC).", "r²SCAN single point, 5 runs (13 atoms): from 6 s (6×6×6 k-mesh, light settings) to 8 s (6×6×6 k-mesh, spin-polarised, light settings) on 4 vCPUs (AMD EPYC), summing to 38 s.", "r²SCAN single point, 4 runs (spin-polarised): from 6 s (13 atoms, 8×8×8 k-mesh) to 14 s (26 atoms, 108 k-points, light settings) on 16 vCPUs (AMD EPYC), summing to 36 s.", "r²SCAN relaxation (13 atoms, 6×6×6 k-mesh, spin-polarised, 5 steps): 8 s on 16 vCPUs (AMD EPYC).", "r²SCAN single point with band energies (13 atoms, 6×6×6 k-mesh, bands at 64 k-points): 10 s on 4 vCPUs (AMD EPYC).", "Together these used 16 vCPU-minutes."]}}